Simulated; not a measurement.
{"formula": "BaSrAuAl", "space_group": "R3m", "property": "optical response and colour of a metal", "method": {"name": "r²SCAN+rVV10", "program": "dft", "known_error": "In our tests on 21 metals, its reflectance near 633 nm missed the measured one by 4 percentage points in the median, but by 19 to 28 in copper, TiN and AuAl₂, and in an earlier test by 38 in VN."}, "notes": ["The spectrum is that of independent particles, without local fields or spin–orbit coupling. The free electrons' damping isn't calculated, but taken as 0.1 eV. The transitions between bands are smeared by 0.1 eV, and their lifetimes, which would smooth peaks and dips, are left out.", "A reflectance is a flat surface's at normal incidence, and the colour is that of its mirror reflection in daylight. They and ε are means over polarisations. The film is free-standing and has that mean ε, and the sunlight is AM1.5G. The sphere is far smaller than the wavelength, and a value for a range is a mean over photon energy.", "r²SCAN+rVV10 puts the filled d bands of Au too high, so any transitions from them begin too low, in a true metal by some tenths of an eV. These are the figures of the magnetic order that is given, and can change much with that order. The plasma energy and colour can be far off if the moments are false. Local fields would change ε most for light polarised perpendicular to its layers.", "The lowest plasmon is taken as the first energy at which ε₁ rises through zero with an ε₂ under 2, or under 5 if that zero is sharp. The strongest peak of energy loss can lie far higher.", "The remaining notes are on the crystal's structure and ground state.", "r²SCAN+rVV10 can give a metal moments that are too large, or that the real one lacks, and can choose the wrong order."], "caution": "The crystal's structure or ground state is in some doubt; see the notes after the results.", "values": {"unscreened_plasma_energy_of_free_electrons_eV": 2.88, "least_unscreened_plasma_energy_over_polarisations_eV": 2.01, "polarisation_of_plasmon_and_onset": "across c", "lowest_plasmon_eV": 8.0, "interband_onset_eV": null, "reflectance_percent": {"450 nm": 57, "550 nm": 59, "633 nm": 60, "650 nm": 62}, "permittivity_at_633_nm": {"ε1": -7.3, "ε2": 9.1}, "interband_ε2": {"0.5 eV": 53, "0.75 eV": 41, "1 eV": 34, "1.25 eV": 23, "1.5 eV": 15, "2 eV": 8.8, "3 eV": 2.2, "5 eV": 3.7}, "plasmonic_quality_−ε1/ε2_at_633_nm": 0.8, "colour_CIELAB": {"L*": 81, "a*": 0, "b*": 2, "C*": 3}, "sunlight_absorbed_by_an_opaque_piece_percent": 38, "daylight_through_a_10_nm_film_percent": 49, "width_of_hyperbolic_range_eV": 0.0, "absorption_of_a_small_sphere_in_water_um2_per_um3": {"400 to 700 nm": 53, "700 to 1350 nm": 7.3}, "mean_interband_ε2_from_800_to_2500_nm": 33}, "structure": {"cell": {"a": 4.526, "c": 25.309}, "sites": [["Ba", "3a", 0, 0, 0], ["Sr", "3a", 0, 0, 0.1723], ["Au", "3a", 0, 0, 0.4249], ["Al", "3a", 0, 0, 0.7567]], "relaxed_in": "r²SCAN+rVV10", "starting_structure": "a calculated one from the Alexandria database"}, "ground_state": {"method": "r²SCAN+rVV10", "program": "dft", "energy_above_hull_meV_per_atom": 64, "magnetic_order": "ferromagnetic", "kind_of_order_is_decided_in_this_method": false}, "notes_on_the_results": {"notes": ["The free electrons' plasma energy is 2.88 eV (3.2 across c and 2.0 along c). The plasmon is given for light polarised across c, where the crystal conducts best. That polarisation's ε₁ first rises through zero at 3.56 eV, but with an ε₂ of 2.3 that is too damped to count as a plasmon. With such a loss a zero counts only if its width is under a fifth of its energy, and this one's width is 2.24 eV. The lowest zero that is sharp, or has little loss, is the plasmon at 8.00 eV. By axis, the lowest plasmons are: 8.00 eV (a zero at 3.56 eV is too damped) across c and none under 8 eV (a zero at 0.26 eV is too damped) along c.", "Up to 8 eV, the mean ε₂ of the transitions between bands has local peaks of 53 at 0.5 eV and 4.8 at 5.4 eV. For light polarised across c, the ε₂ of the transitions between bands is already over 1 at 0.3 eV, the lowest energy that is looked at, so no onset is given. A clear window, in which it stays under 1 just above the plasmon, is looked for only where the plasmon lies under 5 eV.", "At 633 nm, by axis, ε is −9.4 + 11i across c and −3.2 + 4.6i along c. Depending on the polarisation, it reflects 66% across c and 50% along c, a contrast of 16 points.", "Between 0.5 and 5 eV, a small sphere of it in water absorbs with its most prominent peak at 2.98 eV, where its cross-section for each volume is 133 μm² per μm³ and ε is −3.2 + 1.7i for the polarisation that absorbs most. The sphere's plasmon needs ε₁ near −3.5 and a small ε₂.", "From 2.43 eV to 3.56 eV, ε₁ is negative for one polarisation and positive for another, and that is the widest of several such stretches. But to count as hyperbolic it has to be larger in size than ε₂ in both, and no such range is 0.05 eV wide. Within that stretch it comes nearest at 3.28 eV, where ε is −0.95 + 1.6i across c and 2.2 + 3.8i along c.", "The remaining notes are on the crystal's structure and ground state.", "The magnetic order is undecided, since no order with opposed spins was tried."]}, "run_times": {"this_property": ["r²SCAN+rVV10 single point with independent-particle optics (4 atoms, 1,728 k-points, 72 bands, k·p interpolation between the k-points, spin-polarised): 2.7 min on 16 vCPUs (Intel Xeon)."]}}